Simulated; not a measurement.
{"title": "H• breaking the Si–Si back bond of (*Si)(*SiH)SiH₂, on Si(110), with one H on each top Si atom (after 1 H₂)", "sort": "a radical's attack on a back bond", "process": "chemical etching, by neutral molecules or atoms in a vacuum, with no ions, light or solvent", "equation": "(*Si)(*SiH)SiH₂ + H(g) → (*SiH)SiH₃ + *Si•", "notation": "A star marks an atom that is bound to the rest of the solid, a dot a dangling bond, and (g) one molecule or atom in the gas.", "surface": "Si(110), with one H on each top Si atom. The surface had already been through (*Si)(*SiH)₂SiH + H₂(g) → (*Si)(*SiH)SiH₂ + *SiH₂. Each earlier step gave the lowest such product that a search found, whatever its barrier.", "molecules": ["H, hydrogen atom"], "series": [{"series": "A radical breaks one of a surface atom's bonds (the etchant: H; the surface: Si(110), with one H on each top Si atom; the site: 1; the atom's end groups: H₂; the atom's bonds to the solid: 2; the atom that the radical attacks: the reacting one; the earlier steps: 1 × H₂; the kind of bond: one to the solid)", "what_changes": "the bond", "here": "to *Si (a back bond)"}, {"series": "A radical breaks one of a surface atom's bonds (the etchant: H; the atom's end groups: H₂; the atom's bonds to the solid: 2; the atom that the radical attacks: the reacting one; the earlier steps: 1 × H₂; the kind of bond: one to the solid)", "what_changes": "the surface and its site, and where an atom has unlike bonds the one that breaks", "here": "Si(110), with one H on each top Si atom; site 1; (*Si)(*SiH)SiH₂; bond to *Si (a back bond)"}, {"series": "A radical breaks one of a surface atom's bonds (the etchant: H; the surface: Si(110), with one H on each top Si atom; the site: 1; the atom's end groups at first: H; the atom that the radical attacks: the reacting one; the kind of bond: one to the solid; the earlier steps' gas: H₂)", "what_changes": "the number of earlier steps on that atom, and where an atom has unlike bonds the one that breaks", "here": "1, (*Si)(*SiH)SiH₂, bond to *Si (a back bond)"}], "method": {"slab": "The slab was cut from the bulk crystal, with 5 atomic layers and an H-capped back. The lowest layer and its H are held. For this record DFT relaxed all but the 24 held atoms of the slab's 86 (Si₆₀H₂₆), in a periodic cell of 11.53 by 10.87 Å at 90° (1.25 nm²) that is 25 Å high. The cell's sides and the held atoms' places were set beforehand, with our DFT code, another plane-wave PAW code.", "dft": "Plane-wave PAW DFT in VASP 6.6.1, with a cutoff of 500 eV, a 2×2 mesh of k-points shifted from Γ by 0.5 and 0.5 of a step, Gaussian smearing of 0.01 eV and a dipole correction. Each gas is one molecule in a box, at the same cutoff. The PAW datasets are VASP's H_GW and Si, whose projectors are applied in real space on slabs. Structures were converged on r²SCAN+rVV10's own forces, to 0.03 eV/Å unless a doubt says otherwise, by our optimiser, in which a learned potential only chooses the next point. Each energy is then a single point from a fresh start, with its total moment held at a whole number. Where a closed shell on a slab had orbitals that polarise easily, or a narrow gap, a start with opposed moments was tried too, and a triplet if that won, if the gap was narrow or, in r²SCAN+rVV10, if one atom had filled and empty levels close together. A molecule with a small gap was tried at other total moments. Other methods began from r²SCAN+rVV10's moments, and on a slab kept an open shell's total. The lowest state is given, and that search can miss a lower one. The values in HSE06-D3(BJ), rev-vdW-DF2 and RPBE are such single points on r²SCAN+rVV10's structures, and not those methods' own minima or saddles. RPBE has no dispersion term, so can put a state that dispersion binds, as it does a large adsorbed molecule, far too high. Short launches in RPBE start each run, seed its spins, and print the charges of r²SCAN+rVV10's orbitals, which they then hold still. Their energies and forces, of which VASP can warn, aren't used. HSE06's exact exchange is on VASP's coarser grid (PRECFOCK = Fast), which by an estimate puts about 1% of such cases off by 0.02 to 0.05 eV, or over 10% of a small value.", "search": "Paths were searched with the potential PET-MAD (PET-MAD-S 1.6, learned from r²SCAN without spin), with D3(BJ) added. From 1 choice of reacting atoms it relaxed 80 poses with the bonds half made, tried to climb from 1 of them to saddles, and drove the bonds from 26 other starts, and found 0 paths. The lowest paths, if any, were then tried in DFT. A lower path, or another reaction altogether, may exist. Any barrier between the gas and the path's start wasn't searched for in DFT. Beside those counts, a second search from 22 new starts, with another learned potential, offered DFT no further path. Paths that begin after some other reaction were refused. That was so for 26 of the first search's tries, so another reaction may come first. The lowest product was also sought by a second search, from new starts. Products with no other broken bond were also sought from every side of the bond. The searches for paths gave DFT none of this step. In a further try DFT led the etchant to the bond along 5 open lines, which PET-MAD had helped to choose. On a line, one of the etchant's atoms was held near points 0.2 Å apart while the rest relaxed roughly, and was then let go. Saddles were sought freely from the humps of any line that ended as asked. Of 5 starts, 3 gave the step's new bonds with no other change, and 2 took the etchant to another atom or bond. The path that is given came from that try.", "zero_point_terms": "They are harmonic, from the vibrations of 10 atoms at and around the reacting bonds, with all the others held. DFT's are from central differences of 0.03 Å, which soften the turning of an X–H, so that a free H₂'s or HF's reads up to about 200i cm⁻¹. "}, "known_errors": ["For five abstractions of H from silanes and germane by H or Br atoms in the gas, whose measured activation energies are 0.03 to 0.22 eV, r²SCAN+rVV10 and HSE06-D3(BJ) gave no barrier, and CCSD(T) on r²SCAN+rVV10's paths was 67% too low, so all missed our mark. The highest step of one atom's removal didn't predict the measured activation energies of eight whole etches of Si and SiO₂, and missed our mark. Three of those, all by halogens or their atoms, had a stage for which no path to a stable product was found, and the other five were off by 0.8 eV on average (about 80%). These checks, and any counts of repeated searches, are from calculations in our DFT code, another code. The quickest 26 of 28 steps that were searched afresh in both codes had the same sort of outcome, though in one a search found only a part of the path. Their r²SCAN+rVV10 barriers and other energies differed by a mean 0.018 eV (under 2%), and by at most 0.05 eV but for two reaction energies (0.13 and 0.28 eV), whose searches probably found different products. The other 2 weren't compared.", "In a random 44 steps with a whole barrier, a harder search from another seed moved that by a mean 0.04 eV (3%), and lowered no highest saddle by over 0.05 eV, but in two it found only a barrier 0.3 or 0.5 eV (5 or 48%) higher. Of eight with a partial or stray path, it lowered one by 1.05 eV (75% of those barriers' mean). Of 11 with no barrier, it gave a saddle in one. ", "Energies are electronic ones, extrapolated to no smearing, with no zero-point, thermal or entropy terms and no spin–orbit coupling. They hold for this slab and coverage, and the slab's size wasn't varied for this case.", "A surface that earlier steps prepared may not be in its lowest form. ", "An earlier step can leave the site far uphill, by up to 4 eV on diamond and SiC and about 1 eV on H-ended (110) faces of Si and Ge. The next step can relieve that strain, which may then be half or more of its reaction energy."], "doubts": ["Semilocal DFT spreads an unpaired electron too widely, which usually lowers a radical's barriers, and can remove them."], "reacting_bonds": {"mechanism_searched": "The radical binds to the reacting Si atom, and the bond parts. An attack on the bond's other atom is another step.", "site_and_mechanism": "directly", "bonds_to_form": ["Si49–H87"], "bonds_to_break": ["Si49–Si46"]}, "outcome": "No barrier was found along this path. DFT followed it to the reacted state. It starts 0.05 eV below the reactants apart, with the gas's nearest atom 2.8 Å from one of the surface's. The etchant was led in along one line, and was let go 1.9 Å from the atom at which it was aimed. From any point to a later one the energy rose by no more than 0.01 eV. A free etchant may well be drawn to another atom first.", "values": [{"quantity": "barrier from the path's start to its end", "definition": "No saddle was found, in r²SCAN+rVV10. The other methods didn't test that.", "eV": {"r²SCAN+rVV10": 0.0}}, {"quantity": "reaction energy", "definition": "The energy of the path's end less that of the reactants apart. It's negative where the step releases energy. The product is the minimum in which this path ends, and may not be the lowest.", "eV": {"r²SCAN+rVV10": -1.49, "HSE06-D3(BJ)": -1.37, "rev-vdW-DF2": -1.56, "RPBE": -1.58}, "agreement": "The slab's 3 methods with dispersion agree on the sign, and span 0.19 eV, or 13% of r²SCAN+rVV10's value. RPBE, without dispersion, has the same sign as r²SCAN+rVV10.", "zero_point_term_to_add_eV": {"r²SCAN+rVV10": 0.19}}], "notes": ["A separate search over sites and conformers found no product of this equation alone that lies more than 0.05 eV below this path's."], "states": {"about": "All of these are r²SCAN+rVV10's, unless a key names another method. An atom's number is its place in the cell, and a bonded neighbour is any atom within about 1.3 times the sum of the covalent radii, which at a saddle can be a mere contact. Energies count from the surface before the step, with any arriving gas far away. Stiff vibrations are the harmonic ones above 1300 cm⁻¹, of the atoms around the reacting bonds alone. An atom's moment is that within its Voronoi cell. A slab's gap and edges are those of the whole thin slab at its k-points, surface states and underside included, so they aren't the material's own. Those points omit Γ, so they can overstate even the slab's gap, and serve only to compare states. The dipole is the whole cell's, and is positive where its positive end is on top. Bader's charges are left out where their basins were doubtful, and on a slab with covalent bonds between like atoms, where their signs can mislead. Hirshfeld's are on another scale, and are usually several times smaller. ", "in_order": [{"state": "the surface before the step", "is": "a minimum", "lengths_Å": {"Si49–Si46": 2.34}, "stiff_vibrations_per_cm": [2154, 2203, 2222], "bonded_neighbours_Å": {"Si46": "Si49 2.34, Si39 2.34, Si37 2.35, Si28 2.35", "Si49": "H85 1.48, H73 1.49, Si46 2.34, Si56 2.35"}, "hirshfeld_charges_e": {"Si46": 0.0, "Si49": 0.12}, "gap_eV": {"r²SCAN+rVV10": 2.07, "HSE06-D3(BJ)": 2.51}, "band_edges_from_the_vacuum_eV": {"r²SCAN+rVV10": {"highest_filled": -5.32, "lowest_empty": -3.25}, "HSE06-D3(BJ)": {"highest_filled": -5.56, "lowest_empty": -3.05}}, "dipole_e_Å": -0.01}, {"state": "the arriving gas", "is": "an atom of H", "bonded_neighbours_Å": {"H87": "none"}, "hirshfeld_charges_e": {"H87": 0.0}, "moments_muB": {"molecule": 1.0, "H87": 1.0}}, {"state": "the path's start", "is": "no minimum, but the outer end of the line along which the etchant was led", "energy_eV": -0.05, "lengths_Å": {"Si49–H87": 3.31, "Si49–Si46": 2.34}}, {"state": "the path's end", "is": "a minimum", "energy_eV": -1.49, "lengths_Å": {"Si49–H87": 1.48, "Si49–Si46": 4.34}, "stiff_vibrations_per_cm": [2142, 2179, 2204, 2226], "bonded_neighbours_Å": {"Si46": "Si37 2.33, Si28 2.33, Si39 2.33", "Si49": "H87 1.48, H85 1.48, H73 1.49, Si56 2.34", "H87": "Si49 1.48"}, "hirshfeld_charges_e": {"Si46": 0.03, "Si49": 0.2, "H87": -0.07}, "moments_muB": {"cell": 1.0, "Si46": 0.58}, "gap_eV": {"r²SCAN+rVV10": 1.15, "HSE06-D3(BJ)": 1.51}, "dipole_e_Å": -0.04}]}, "structures": {"about": "Positions in Å of the reacting groups and the atoms that hold them, with the vacuum along +z. The minima and saddles are r²SCAN+rVV10's. The slab is periodic in its plane, so two bonded atoms may be printed a cell apart.", "the path's start": "Si28 5.76 4.08 11.07; Si37 3.81 1.30 12.94; Si39 7.67 1.35 12.95; Si46 5.73 2.66 12.94; Si49 5.36 3.60 15.05; Si56 3.87 5.40 14.90; H73 4.55 2.58 15.77; H85 6.60 3.70 15.85; H87 5.37 3.52 18.36", "the path's end": "Si28 5.77 4.08 11.04; Si37 3.82 1.36 12.97; Si39 7.68 1.35 12.96; Si46 5.75 2.66 12.88; Si49 4.85 4.50 16.70; Si56 3.56 5.62 15.10; H73 3.83 4.24 17.76; H85 5.35 3.18 16.22; H87 5.96 5.27 17.32"}, "run_times": ["search for the lowest product with the learned potential PET-MAD and D3(BJ), 2 runs (86 to 87 atoms): 257 to 264 s each on 16 vCPUs (AMD EPYC).", "r²SCAN+rVV10 relaxation in VASP, with the learned potential PET-MAD choosing the steps, 2 runs (84 to 86 atoms): 442 to 458 s each on 16 vCPUs (AMD EPYC, Intel Xeon).", "r²SCAN+rVV10 single point in VASP, after a rough start in RPBE, 10 runs (84 to 87 atoms): 234 to 569 s each on 32 vCPUs (AMD EPYC).", "r²SCAN+rVV10 relaxation of a molecule in VASP, with the learned potential PET-MAD choosing the steps, 2 runs (1 to 2 atoms): 75 to 103 s each on 8 vCPUs (AMD EPYC).", "r²SCAN+rVV10 single point of a molecule in VASP, after a rough start in RPBE, 2 runs (1 to 2 atoms): 89 to 146 s each on 8 vCPUs (AMD EPYC).", "relaxations with the learned potential PET-MAD and D3(BJ) (86 atoms): 156 s on 8 vCPUs (AMD EPYC).", "search for the step's paths with the learned potential PET-MAD and D3(BJ), 2 runs (87 atoms): 500 to 643 s each on 16 vCPUs (AMD EPYC).", "starts for a second search with the learned potential PET-MAD and D3(BJ), 2 runs (87 atoms): 113 to 230 s each on 8 vCPUs (AMD EPYC).", "searches for saddles and their ends with a learned potential, and not DFT, 2 runs (87 atoms): 22 to 152 s each on one shared H100.", "r²SCAN+rVV10 relaxation in VASP, with the learned potential PET-MAD choosing the steps, 4 runs (86 to 87 atoms): 246 to 970 s each on 32 vCPUs (AMD EPYC).", "rev-vdW-DF2 single point of a molecule in VASP, after a rough start in RPBE (1 atoms): 72 s on 8 vCPUs (AMD EPYC).", "RPBE single point of a molecule in VASP, after a rough start in RPBE (1 atoms): 32 s on 8 vCPUs (Intel Xeon).", "HSE06-D3(BJ) single point of a molecule in VASP, after a rough start in RPBE (1 atoms): 55 s on 8 vCPUs (AMD EPYC).", "rev-vdW-DF2 single point in VASP, after a rough start in RPBE (86 atoms): 174 s on 16 vCPUs (AMD EPYC).", "RPBE single point in VASP, after a rough start in RPBE (86 atoms): 157 s on 16 vCPUs (AMD EPYC).", "HSE06-D3(BJ) single point in VASP, after a rough start in RPBE, 4 runs (86 to 87 atoms): 1,306 to 2,535 s each on 32 vCPUs (AMD EPYC).", "rev-vdW-DF2 single point in VASP, after a rough start in RPBE, 3 runs (87 atoms): 177 to 196 s each on 32 vCPUs (AMD EPYC, Intel Xeon).", "RPBE single point in VASP, after a rough start in RPBE, 3 runs (87 atoms): 106 to 224 s each on 32 vCPUs (AMD EPYC).", "r²SCAN+rVV10 force constants by finite differences in VASP, 5 runs (86 to 87 atoms): 3,198 to 9,002 s each on 32 vCPUs (AMD EPYC, Intel Xeon).", "r²SCAN+rVV10 force constants by finite differences in VASP (1 atoms): 307 s on 8 vCPUs (AMD EPYC).", "r²SCAN+rVV10 search for saddles and their ends in VASP, with the learned potential PET-MAD choosing the steps (87 atoms): 2,620 s on 32 vCPUs (AMD EPYC).", "search for open lines to the bond with the learned potential PET-MAD and D3(BJ) (87 atoms): 180 s on 16 vCPUs (Intel Xeon).", "r²SCAN+rVV10 search for a direct attack in VASP, with the learned potential PET-MAD choosing the steps, 5 runs (87 atoms): 2,739 to 5,744 s each on 32 vCPUs (AMD EPYC).", "first guesses at the step's saddles with the learned potential PET-MAD and D3(BJ) (87 atoms): 84 s on 16 vCPUs (Intel Xeon).", "relaxations with a learned potential, and not DFT (87 atoms): 20 s on one shared H100.", "checks of the proposed structures with the learned potential PET-MAD and D3(BJ) (87 atoms): 20 s on 8 vCPUs (AMD EPYC).", "search for an intact product with the learned potential PET-MAD and D3(BJ) (87 atoms): 378 s on 16 vCPUs (Intel Xeon)."]}